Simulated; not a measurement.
{"title": "Selective deposition: Hf(NMe₂)₄ [tetrakis(dimethylamido)hafnium] on a layer of the inhibitor imidazole on bare Ru(0001)", "layer": {"each_molecule_binds_by": "imidazole → C₃H₃N₂* + ½ H₂", "molecules_in_the_full_cell": 7, "molecules_per_nm2": 4.4, "note": "The layer is taken as given here, whether or not it would form and last at a process's temperature."}, "notation": "A star marks what is bound to the surface, and an inhibitor's group is written as its formula in square brackets.", "series": [{"series": "Selective deposition: Hf(NMe₂)₄ [tetrakis(dimethylamido)hafnium] on a layer of imidazole on each surface", "what_changes": "the surface"}, {"series": "Selective deposition: each precursor on a layer of imidazole on bare Ru(0001)", "what_changes": "the precursor"}, {"series": "Selective deposition: Hf(NMe₂)₄ [tetrakis(dimethylamido)hafnium] on a layer of each inhibitor on bare Ru(0001)", "what_changes": "the inhibitor"}], "method": {"slab": "The slab was cut from the bulk crystal, with 4 atomic layers. The lowest 2 are held at the bulk's places. Its pattern was then repeated in a wider cell. Learned potentials proposed the layer's packing. For this record DFT relaxed all but the 50 held atoms of the slab's 156 (Ru₁₀₀C₂₁H₂₁N₁₄), in a periodic cell of 13.49 by 13.49 Å at 120° (1.57 nm²) that is 30 Å high. Those atoms and that height are the full layer's.", "dft": "Plane-wave PAW DFT, with a cutoff of 510 eV (around which the plane waves fade out), a 2×2 mesh of k-points shifted from Γ by 0.5 and 0.5 of a step, Gaussian smearing of 0.2 eV and a dipole correction. Each gas is one molecule in a box, at the same cutoff. Structures were converged on r²SCAN+rVV10's own forces, to 0.05 eV/Å, or at worst 0.1, unless a doubt says otherwise, by our optimiser, in which a learned potential only chooses the next point. Each energy is then a single point with a search for lower electronic states, magnetic ones included. The values in optB88-vdW and rev-vdW-DF2 are such single points on r²SCAN+rVV10's structures, and not those methods' own minima or saddles.", "search": "The structures were proposed by the potential PET-MAD (PET-MAD-S 1.6, learned from r²SCAN without spin), with D3(BJ) added. For binding, the whole precursor was dropped on the layer from up to 28 starts, and the lowest were briefly annealed with the layer. A reaction's own start counts as bound too, unless the potential's way in to it has a hump that would hinder it. A lower start behind such a hump is noted, or listed as a reaction if it binds by over 1.8 eV. Each search's energies count from the lowest, in DFT, of a few forms of the layer alone, among them any lower one that it had itself made. These reactions were searched, unless a note says otherwise: the sort that is fastest on the clean face and up to two others, at the roomiest places that the layer leaves, and the likeliest of a few sorts of attack on the inhibitor. For each, the precursor was lowered into the layer from up to 28 starts, held with its bonds half made, and annealed. The lowest structures were climbed to saddles, or scanned along those bonds. Where the top was low, the precursor was also drawn back out by stages, to look for a higher point on its way in. DFT then converged the best path's top and its products, but didn't follow the path between them. A saddle has a negative curvature in DFT along the reacting bonds, and may have soft unstable motions besides. Where none was reached, the top is a structure that springs held, without the springs' energy, which can lie above or below the true saddle. Where the way in has a top too, the values are for the one whose free energy at 500 K is estimated to be higher, and each rate takes whichever is higher by its own method and temperature. A second learned potential also annealed some of the best structures, and its structure is used where DFT found that clearly lower. A lower pose or path, or another reaction altogether, may exist.", "states": "All of these are r²SCAN+rVV10's, unless a key names another method. An atom's number is its place in the cell, and a bonded neighbour is any atom within about 1.3 times the sum of the covalent radii, which at a saddle can be a mere contact. Energies count from the surface before the step, with any arriving gas far away. The dipole is the whole cell's, and is positive where its positive end is on top. The room above a site is the mean distance to the inhibitors' nearest heavy atom from points 1.5, 3 and 4.5 Å above it, each counted up to 6 Å. Positions are those of the precursor and the atoms that hold it, with the vacuum along +z.", "rates": "Rates are by transition-state theory, from each named method's energies on r²SCAN+rVV10's structures, with a value for each temperature. The spread is the range of the methods' logarithms. rev-vdW-DF2 and optB88-vdW are close kin, so their agreement shows little. Gases are ideal, with their translation, rigid rotation, symmetry number and spin. Estimated vibrations come from a rule of ours, which turns a gas's rigid motions into soft vibrations and is fitted to calculated ones, so their prefactors are only typical ones. On 919 calculated states, most of them outside that fit, it misses the free energy's thermal part by 12% on average (about 13-fold in a rate at 280 °C), and by far more with bulky ligands, so it's shifted to match a like calculated state where there is one. For a bulky precursor that is bonded or reacting on an insulator's layer, that shift instead comes from fits of ours to how tightly its structure is held, made on about 4,000 calculated states. With each face left out in turn, they miss those states' thermal part by 5% on average (about threefold in a rate at 250 °C). They're less sure in the most crowded states, and at a top that is no saddle. On a conductor's layer the same fits are used, and are less sure, since they were made on insulators. They're corrected there by half of their mean miss on the clean face, for that precursor or else for others. Every site is taken to cover 0.2 nm², to match the calculated one, to ignore its neighbours and to trap each molecule that strikes it while it's empty. Desorption follows from that by detailed balance. “At once” marks a constant over kT/h, about 10¹³ s⁻¹, where this theory fails and no spread is given. A reaction's rate is how fast an unreacted site is converted for good, if that were its only reaction. A product can fall back until its by-product leaves, or until a further step uses it up, which is assumed to take a second. Only the time that a site spends unreacted is counted, so a rate can exceed that step's. An H atom that splits off an arriving molecule on a metal is assumed not to return. The rate includes the wait for a molecule, so it can't exceed the collisions, and methods that all reach that limit may still differ on the barrier. Tunnelling, other conformers and a weakly bound molecule's free gliding are left out, so the spread isn't the whole error. These are single steps on an ideal face, and not rates of growth."}, "known_errors": ["This method's transition states missed our check against measurements: r²SCAN+rVV10 put 18 of 19, mostly of small molecules on silicon and metals, lower against the gas than experiments do, and was off by 0.38 eV on average (76% of their mean size, or 3.7 decades in a rate at 250 °C), and rev-vdW-DF2 by 0.30 eV (59%). A second check judged r²SCAN+rVV10's mean errors by pass marks that we fixed beforehand. Its measurements are mostly of small molecules, and its desorptions mostly of weakly bound ones, near 200 K. The 55 free-energy barriers to desorption from metals were 22% off, mostly too high, which passes, but is no better than guessing one value for all (rev-vdW-DF2 was 30% off, mostly too low, and misses). Without Au and Ag r²SCAN+rVV10's error is 32%, which would miss. The 31 on bare oxides and graphite were 18% off, which passes (rev-vdW-DF2 was 29% off, and misses). The 20 prefactors of desorption were 1.5 decades off, mostly too high, which only just passes, but is no better than guessing one value for all. The 16 free-energy barriers to a first reaction on metals were 26% off, mostly too low, which misses (rev-vdW-DF2 was 26% off, mostly too low, and misses). The 14 free-energy barriers to a layer's decomposition on metals were 51% off, mostly too high, which misses, and is no better than guessing one value for all (rev-vdW-DF2 was 50% off, and misses). The worst was four times too high, in a perfect layer that left its fragments no free site, and 3 more layers gave no value. The 10 chances that a precursor reacts at a collision were 4.2 decades off, too high in 8, which misses, and is no better than guessing one value for all (rev-vdW-DF2 was 4.0 decades off, too high in 8, and misses). About half of those references are our estimates from the dose that saturates a face, whereas the calculation is for its best site. The 12 chances that H₂ or CH₄ reacts at a collision with a metal were 1.6 decades off, too high in 12, which passes (rev-vdW-DF2 was 1.0 decades off, too high in 10, and passes). The 43 full layers' densities were 27% off, which misses. On metals the outcome was right for 42 of 43 molecules that react on heating, and 18 of 27 that leave whole, which misses. Another 5 of its slowest cases hadn't ended. No rate was checked for a precursor of Mo, Ru or Hf, on a native oxide, or for any precursor on a layer.", "The layer is one packing in a small periodic cell, on an ideal slab, and a missing molecule repeats in every cell. A real layer has a range of gaps, and boundaries and dirt, and can spread aside to make room. A co-reactant can also change it, as by hydrolysing a silane's remaining ligands. So these numbers don't say whether a real film grows. No barrier in a layer has been checked against a measurement.", "Forty cases on layers were searched again, from another seed and with twice the effort. In r²SCAN+rVV10, 76 bound states moved by 0.06 eV on average (5% of the binding), and three were lower by 0.2 to 0.9 eV. 126 reactions' tops moved by 0.15 eV (13% of their mean distance from the gas's level): 12 were lower by 0.2 to 1.3 eV, and 14 higher by 0.2 to 1.0. So the fastest rate at 250 °C moved over a hundredfold on 17 of 75 faces. Both searches share their potentials and their rules for sites, and can miss the same path.", "Outside the rates, energies are electronic ones, extrapolated to no smearing, with no zero-point, thermal or entropy terms and no spin–orbit coupling. They hold for this slab and coverage, and the slab's size wasn't varied for this case.", "These are calculated steps on ideal slabs, and no forecast of whether or where a film grows, even where the methods agree. A rule that we built on such steps called 22 of 50 published cases of selective deposition rightly (44%), where always saying “no selectivity” gets 25."], "on_the_full_layer": {"the_layer_alone": {"room_above_the_roomiest_site_Å": 2.4, "work_function_eV": 4.56, "dipole_e_Å": 0.45}, "binding": {"value": {"quantity": "adsorption energy of the whole precursor, which is negative where it binds", "eV": {"r²SCAN+rVV10": -0.89, "optB88-vdW": -1.29, "rev-vdW-DF2": -0.81}, "agreement": "The slab's 3 methods with dispersion agree on the sign, and span 0.48 eV, or 54% of r²SCAN+rVV10's value."}, "held_by": "bonding of its Hf to an inhibitor's N", "shortest_distances_Å": {"its Hf to an inhibitor's N": 2.31}, "height_of_its_Hf_above_the_undisturbed_layer's_highest_heavy_atom_Å": 2.1, "bader_charge_of_the_bound_molecule_e": 0.43}, "reactions": [{"sort": "scission of one of its C–H bonds", "equation": "Hf(NMe₂)₄ → C₈H₂₃HfN₄* + H*, by C–H scission", "outcome": "DFT converged a saddle.", "doubts": ["Some of these results are doubtful; see the notes after them."], "values": [{"quantity": "energy of the saddle, from the layer and the gas apart", "eV": {"r²SCAN+rVV10": -0.4, "optB88-vdW": -0.72, "rev-vdW-DF2": -0.26}, "agreement": "The slab's 3 methods with dispersion agree on the sign, and span 0.46 eV, or 115% of r²SCAN+rVV10's value."}, {"quantity": "barrier, from the bound precursor to the saddle", "eV": {"r²SCAN+rVV10": 0.5, "optB88-vdW": 0.57, "rev-vdW-DF2": 0.56}, "agreement": "The slab's 3 methods with dispersion span 0.07 eV, or 14% of r²SCAN+rVV10's value."}, {"quantity": "that top less the same reaction's on the clean face, each from its own reactants apart, in its own cell and at its own best site, which needn't be the same one", "eV": {"r²SCAN+rVV10": 3.18, "optB88-vdW": 2.0, "rev-vdW-DF2": 2.58}, "agreement": "The slab's 3 methods with dispersion agree on the sign, and span 1.18 eV, or 37% of r²SCAN+rVV10's value."}, {"quantity": "reaction energy with all the products on the surface, from the layer and the gas apart", "eV": {"r²SCAN+rVV10": -1.42, "optB88-vdW": -1.8, "rev-vdW-DF2": -1.3}, "agreement": "The slab's 3 methods with dispersion agree on the sign, and span 0.50 eV, or 35% of r²SCAN+rVV10's value."}], "states": [{"state": "the reaction's top", "energy_eV": -0.4, "lengths_Å": {"C160–H164": 1.44, "H164–Ru76": 1.9, "C160–Ru76": 3.09}, "height_of_its_Hf_above_the_undisturbed_layer's_highest_heavy_atom_Å": 1.4, "bonded_neighbours_Å": {"Ru76": "H164 1.90, 9 Ru at 2.55 to 2.74", "C160": "H165 1.08, H166 1.09, N159 1.34", "H164": "Ru76 1.90"}, "bader_charges_e": {"Ru76": 0.03, "C160": 0.52, "H164": -0.12}, "work_function_eV": 4.48, "dipole_e_Å": 0.53}, {"state": "the products on the surface", "energy_eV": -1.42, "lengths_Å": {"C160–H164": 5.17, "H164–Ru76": 1.87, "C160–Ru76": 6.98}, "height_of_its_Hf_above_the_undisturbed_layer's_highest_heavy_atom_Å": 1.8, "bonded_neighbours_Å": {"Ru76": "H164 1.87, 9 Ru at 2.54 to 2.72", "C160": "H165 1.09, H166 1.09, N159 1.27", "H164": "Ru96 1.86, Ru76 1.87, Ru80 1.95"}, "bader_charges_e": {"Ru76": 0.08, "C160": 0.76, "H164": -0.29}, "work_function_eV": 4.19, "dipole_e_Å": 0.79}], "positions_Å": {"the reaction's top": "Ru76 12.16 0.73 12.33; N113 12.92 -3.38 16.49; Hf157 13.44 -1.64 17.83; C158 10.96 -1.11 15.82; N159 12.32 -0.70 16.06; C160 12.70 0.37 15.35; H161 10.24 -0.35 16.13; H162 10.81 -1.26 14.71; H163 10.73 -2.05 16.32; H164 12.83 0.02 13.97; H165 13.70 0.72 15.56; H166 11.99 1.17 15.17; C167 15.15 1.00 17.77; N168 15.10 -0.44 17.64; C169 16.44 -1.01 17.77; H170 15.78 1.45 16.98; H171 14.15 1.44 17.69; H172 15.58 1.30 18.73; H173 16.41 -2.10 17.65; H174 16.87 -0.78 18.76; H175 17.12 -0.59 17.02; C176 11.47 0.48 18.91; N177 12.01 -0.86 19.05; C178 11.38 -1.55 20.16; H179 11.92 1.01 18.06; H180 11.65 1.08 19.81; H181 10.38 0.46 18.73; H182 11.78 -2.56 20.26; H183 11.54 -1.02 21.11; H184 10.29 -1.62 20.01; C185 14.64 -2.57 20.28; N186 14.14 -3.13 19.04; C187 14.36 -4.56 19.01; H188 14.12 -2.98 21.16; H189 15.71 -2.76 20.41; H190 14.49 -1.48 20.31; H191 14.04 -4.97 18.05; H192 15.42 -4.79 19.13; H193 13.81 -5.07 19.82"}, "notes_on_the_results": {"doubts": ["Its saddle wasn't followed down to the reactants and the products.", "The search moved inhibitors by up to 2.1 Å across the face, and the energies include that. No barrier to those moves was calculated, so the layer may block more than this shows."]}}], "not_searched": ["No further reaction was searched, since in the learned potential the precursor reacts freely with the face itself."], "rates": {"celsius": [150, 250, 350], "gas_pressure_Pa": 10, "log10_collisions_with_a_site_per_second": [4.1, 4.1, 4.0], "the_whole_molecule": {"vibrations": "estimated", "entropy_of_adsorption_J_per_mol_K_at_250_C_and_1_bar": -255, "desorption": {"log10_prefactor_per_second_at_250_C": 21.2, "arrhenius_activation_energy_eV_at_250_C": {"r²SCAN+rVV10": 0.9, "optB88-vdW": 1.3}, "log10_rate_constant_per_second": {"r²SCAN+rVV10": [10.4, 12.5, "at once"], "rev-vdW-DF2": [11.4, "at once", "at once"], "optB88-vdW": [5.6, 8.6, 10.6], "spread": [5.8, null, null]}}, "log10_share_of_sites_taken_if_it_did_not_react": {"r²SCAN+rVV10": [-6.3, -8.4, -9.8], "rev-vdW-DF2": [-7.2, -9.2, -10.5], "optB88-vdW": [-1.5, -4.5, -6.6], "spread": [5.7, 4.7, 3.9]}}, "reactions": [{"equation": "Hf(NMe₂)₄ → C₈H₂₃HfN₄* + H*, by C–H scission", "note": "By r²SCAN+rVV10 at 150 °C its H could return within a second, so its rate holds only if that H is carried off.", "vibrations": "estimated", "over_its_transition_state_from_the_bound_molecule": {"log10_prefactor_per_second_at_250_C": 12.8, "arrhenius_activation_energy_eV_at_250_C": {"r²SCAN+rVV10": 0.43, "rev-vdW-DF2": 0.5, "optB88-vdW": 0.51}, "log10_rate_constant_per_second": {"r²SCAN+rVV10": [7.6, 8.6, 9.3], "rev-vdW-DF2": [6.9, 8.0, 8.8], "optB88-vdW": [6.7, 7.9, 8.7], "spread": [0.9, 0.7, 0.6]}}, "log10_reverse_rate_constant_per_second": {"r²SCAN+rVV10": [0.8, 3.2, 4.9], "rev-vdW-DF2": [0.6, 3.0, 4.7], "optB88-vdW": [0.1, 2.7, 4.4], "spread": [0.7, 0.5, 0.5]}, "log10_chance_that_a_colliding_molecule_reacts_before_it_leaves": {"r²SCAN+rVV10": [-2.8, -3.9, -4.6], "rev-vdW-DF2": [-4.5, -5.3, -5.7], "optB88-vdW": [0.0, -0.8, -2.0], "spread": [4.5, 4.5, 3.7]}, "log10_rate_per_site_per_second": {"r²SCAN+rVV10": [1.3, 0.2, -0.6], "rev-vdW-DF2": [-0.4, -1.2, -1.7], "optB88-vdW": [4.1, 3.2, 2.1], "spread": [4.5, 4.4, 3.8]}}]}}, "on_the_layer_with_one_molecule_missing": {"the_layer_alone": {"room_above_the_roomiest_site_Å": 2.6, "work_function_eV": 4.69, "dipole_e_Å": 0.35}, "binding": {"value": {"quantity": "adsorption energy of the whole precursor, which is negative where it binds", "eV": {"r²SCAN+rVV10": -1.63, "optB88-vdW": -1.6, "rev-vdW-DF2": -1.31}, "agreement": "The slab's 3 methods with dispersion agree on the sign, and span 0.32 eV, or 20% of r²SCAN+rVV10's value."}, "held_by": "bonding of its Hf to an inhibitor's N", "shortest_distances_Å": {"its Hf to an inhibitor's N": 2.33}, "height_of_its_Hf_above_the_undisturbed_layer's_highest_heavy_atom_Å": 1.1, "bader_charge_of_the_bound_molecule_e": 0.29}, "reactions": [{"sort": "scission of one of its C–H bonds", "equation": "Hf(NMe₂)₄ → C₈H₂₃HfN₄* + H*, by C–H scission", "outcome": "DFT converged a saddle. On the way in between the inhibitors, the potential found no hump that lay above both its own top of the reaction and a level 1.1 eV under the gas.", "doubts": ["Some of these results are doubtful; see the notes after them."], "values": [{"quantity": "energy of the saddle, from the layer and the gas apart", "eV": {"r²SCAN+rVV10": -1.45, "optB88-vdW": -1.52, "rev-vdW-DF2": -1.19}, "agreement": "The slab's 3 methods with dispersion agree on the sign, and span 0.33 eV, or 23% of r²SCAN+rVV10's value."}, {"quantity": "barrier, from the bound precursor to the saddle", "eV": {"r²SCAN+rVV10": 0.18, "optB88-vdW": 0.08, "rev-vdW-DF2": 0.12}, "agreement": "The slab's 3 methods with dispersion span 0.10 eV, or 56% of r²SCAN+rVV10's value."}, {"quantity": "that top less the same reaction's on the clean face, each from its own reactants apart, in its own cell and at its own best site, which needn't be the same one", "eV": {"r²SCAN+rVV10": 2.13, "optB88-vdW": 1.21, "rev-vdW-DF2": 1.65}, "agreement": "The slab's 3 methods with dispersion agree on the sign, and span 0.92 eV, or 43% of r²SCAN+rVV10's value."}, {"quantity": "reaction energy with all the products on the surface, from the layer and the gas apart", "eV": {"r²SCAN+rVV10": -1.95, "optB88-vdW": -2.05, "rev-vdW-DF2": -1.7}, "agreement": "The slab's 3 methods with dispersion agree on the sign, and span 0.35 eV, or 18% of r²SCAN+rVV10's value."}], "states": [{"state": "the reaction's top", "energy_eV": -1.45, "lengths_Å": {"C150–H154": 1.55, "H154–Ru81": 1.76, "C150–Ru81": 3.27}, "height_of_its_Hf_above_the_undisturbed_layer's_highest_heavy_atom_Å": 1.2, "bonded_neighbours_Å": {"Ru81": "H154 1.76, 9 Ru at 2.60 to 2.73", "C150": "H155 1.08, H153 1.09, N151 1.32", "H154": "Ru81 1.76"}, "bader_charges_e": {"Ru81": 0.01, "C150": 0.63, "H154": -0.15}, "work_function_eV": 4.09, "dipole_e_Å": 0.87}, {"state": "the products on the surface", "energy_eV": -1.95, "lengths_Å": {"C150–H154": 3.03, "H154–Ru81": 1.88, "C150–Ru81": 3.69}, "height_of_its_Hf_above_the_undisturbed_layer's_highest_heavy_atom_Å": 1.3, "bonded_neighbours_Å": {"Ru81": "H154 1.88, 9 Ru at 2.58 to 2.70", "C150": "H153 1.09, H155 1.09, N151 1.27", "H154": "Ru81 1.88, Ru77 1.89, Ru76 1.92"}, "bader_charges_e": {"Ru81": 0.02, "C150": 0.75, "H154": -0.29}, "work_function_eV": 3.62, "dipole_e_Å": 1.28}], "positions_Å": {"the reaction's top": "Ru81 10.77 3.09 12.35; N135 10.35 5.88 16.11; Hf149 9.20 4.72 17.73; C150 11.10 3.02 15.61; N151 10.07 2.97 16.43; C152 9.55 1.62 16.63; H153 11.68 2.13 15.41; H154 10.72 3.09 14.11; H155 11.66 3.95 15.57; H156 8.46 1.64 16.68; H157 9.90 1.22 17.59; H158 9.87 0.94 15.84; C159 10.91 5.99 20.00; N160 10.60 4.84 19.17; C161 11.43 3.70 19.49; H162 10.28 6.84 19.73; H163 10.75 5.77 21.06; H164 11.96 6.29 19.89; H165 12.50 3.92 19.33; H166 11.18 2.84 18.87; H167 11.32 3.40 20.55; C168 6.70 6.54 18.26; N169 8.11 6.47 17.89; C170 8.57 7.82 17.59; H171 6.08 6.88 17.42; H172 6.55 7.25 19.08; H173 6.34 5.57 18.59; H174 9.63 7.85 17.37; H175 8.03 8.26 16.73; H176 8.38 8.48 18.45; C177 6.50 3.19 17.71; N178 7.76 3.42 18.39; C179 7.89 2.54 19.53; H180 6.36 3.90 16.89; H181 6.41 2.17 17.30; H182 5.64 3.33 18.40; H183 8.84 2.71 20.04; H184 7.09 2.70 20.26; H185 7.85 1.48 19.23"}, "notes_on_the_results": {"doubts": ["Its saddle wasn't followed down to the reactants and the products."]}}], "not_searched": ["No further reaction was searched, since in the learned potential the precursor reacts freely with the face itself."], "rates": {"celsius": [150, 250, 350], "gas_pressure_Pa": 10, "log10_collisions_with_a_site_per_second": [4.1, 4.1, 4.0], "the_whole_molecule": {"vibrations": "estimated", "entropy_of_adsorption_J_per_mol_K_at_250_C_and_1_bar": -253, "desorption": {"log10_prefactor_per_second_at_250_C": 21.1, "arrhenius_activation_energy_eV_at_250_C": {"r²SCAN+rVV10": 1.73, "rev-vdW-DF2": 1.41, "optB88-vdW": 1.7}, "log10_rate_constant_per_second": {"r²SCAN+rVV10": [0.4, 4.4, 7.1], "rev-vdW-DF2": [4.3, 7.5, 9.7], "optB88-vdW": [0.8, 4.7, 7.3], "spread": [3.9, 3.1, 2.6]}}, "log10_share_of_sites_taken_if_it_did_not_react": {"r²SCAN+rVV10": [0.0, -0.5, -3.0], "rev-vdW-DF2": [-0.4, -3.4, -5.6], "optB88-vdW": [0.0, -0.7, -3.3], "spread": [0.4, 2.9, 2.6]}}, "reactions": [{"equation": "Hf(NMe₂)₄ → C₈H₂₃HfN₄* + H*, by C–H scission", "note": "By r²SCAN+rVV10 at 250 °C its H could return within a second, so its rate holds only if that H is carried off.", "vibrations": "estimated", "over_its_transition_state_from_the_bound_molecule": {"log10_prefactor_per_second_at_250_C": 13.5, "arrhenius_activation_energy_eV_at_250_C": {"r²SCAN+rVV10": 0.22, "rev-vdW-DF2": 0.16, "optB88-vdW": 0.12}, "log10_rate_constant_per_second": {"r²SCAN+rVV10": [10.9, 11.4, 11.7], "rev-vdW-DF2": [11.6, 12.0, 12.2], "optB88-vdW": [12.1, 12.4, 12.5], "spread": [1.2, 1.0, 0.8]}}, "log10_reverse_rate_constant_per_second": {"r²SCAN+rVV10": [6.6, 7.8, 8.7], "rev-vdW-DF2": [6.5, 7.8, 8.6], "optB88-vdW": [6.3, 7.6, 8.4], "spread": [0.3, 0.2, 0.3]}, "log10_chance_that_a_colliding_molecule_reacts_before_it_leaves": {"r²SCAN+rVV10": [0.0, 0.0, 0.0], "rev-vdW-DF2": [0.0, 0.0, 0.0], "optB88-vdW": [0.0, 0.0, 0.0], "spread": [0.0, 0.0, 0.0]}, "log10_rate_per_site_per_second": {"r²SCAN+rVV10": [4.1, 4.1, 4.0], "rev-vdW-DF2": [4.1, 4.1, 4.0], "optB88-vdW": [4.1, 4.1, 4.0], "spread": [0.0, 0.0, 0.0]}}]}}, "run_times": ["annealing of the layer with the learned potential PET-MAD and D3(BJ), 2 runs (148 to 156 atoms): 512 to 717 s each on 16 vCPUs (AMD EPYC, Intel Xeon).", "search for the precursor's poses on the layer with the learned potential PET-MAD and D3(BJ), 2 runs (185 to 193 atoms): 898 to 903 s each on 16 vCPUs (Intel Xeon).", "search for the precursor's reaction in the layer with the learned potential PET-MAD and D3(BJ), 2 runs (185 to 193 atoms): 2,509 to 2,860 s each on 16 vCPUs (Intel Xeon).", "r²SCAN+rVV10 relaxation of a molecule in the DFT code, with the learned potential PET-MAD choosing the steps (37 atoms): 169 s on 16 vCPUs (AMD EPYC).", "r²SCAN+rVV10 single point of a molecule in the DFT code, with a search for lower electronic states (37 atoms): 47 s on 16 vCPUs (AMD EPYC).", "r²SCAN+rVV10 relaxation, with the learned potential PET-MAD choosing the steps, 16 runs (148 to 193 atoms): 127 to 1,125 s each on 16 vCPUs (AMD EPYC, Intel Xeon).", "anneals by molecular dynamics, and relaxations with a learned potential, and not DFT, 6 runs (185 to 193 atoms): 62 to 172 s each on one shared H100.", "r²SCAN+rVV10 single point, with a search for lower electronic states, 8 runs (148 to 193 atoms): 1,524 to 3,592 s each on 16 vCPUs (AMD EPYC, Intel Xeon).", "r²SCAN+rVV10 search for a saddle in the DFT code, with the learned potential PET-MAD choosing the steps, 4 runs (185 to 193 atoms): 445 to 647 s each on 16 vCPUs (AMD EPYC).", "rev-vdW-DF2 single point, with a search for lower electronic states, 7 runs (148 to 193 atoms): 839 to 2,529 s each on 16 vCPUs (AMD EPYC, Intel Xeon).", "optB88-vdW single point, with a search for lower electronic states, 7 runs (148 to 193 atoms): 798 to 2,802 s each on 16 vCPUs (AMD EPYC, Intel Xeon).", "rev-vdW-DF2 single point of a molecule in the DFT code, with a search for lower electronic states (37 atoms): 23 s on 16 vCPUs (AMD EPYC).", "optB88-vdW single point of a molecule in the DFT code, with a search for lower electronic states (37 atoms): 24 s on 16 vCPUs (AMD EPYC).", "rev-vdW-DF2 single point, with a search for lower electronic states (193 atoms): 843 s on 32 vCPUs (AMD EPYC).", "optB88-vdW single point, with a search for lower electronic states (193 atoms): 724 s on 32 vCPUs (AMD EPYC)."]}